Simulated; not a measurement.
{"film": "amorphous In–Ga–Zn oxide (In:Ga:Zn = 5:1:6)", "defect": "one added H", "method": "Plane-wave PAW DFT in VASP 6.6.1, with the potentials In_d, Ga_d_GW, Zn, O and H, at 450 eV, in a periodic amorphous cell of about 72 metal atoms, made self-consistent at the one k-point (¼, ¼, ¼). Each run begins with a rough one in PBEsol, which in a charged cell gives a BRMIX warning, as it starts from neutral atoms. Every run is a single point at a structure that r²SCAN relaxed in our DFT code, in a cell that a learned potential had quenched. A defect's structure is a minimum from a search about one site. It needn't be the lowest there, nor its charge the stable one. The cell has one defect for about 100 O, and a uniform background cancels any charge. Its O are matched to the perfect film's by the least movement, which also names any vacant site, and a distance from the defect is from the nearest of that site and its H. r²SCAN and LAK are meta-GGAs, and HSE06 is a screened hybrid. A shift is a core electron's binding energy, as XPS sees it, less its element's mean in the perfect cell. An initial-state shift has no hole, and is that of the depth of r²SCAN's 1s level, for the metals too. A shift with the hole comes from the cost in total energy of taking an electron from one atom's O 1s, In 3d, Ga 2p or Zn 2p shell and out of the cell, while the valence electrons relax, without spin, and the atoms and the other core electrons are held. That cost less the 1s level's depth is set against its mean over eight O, or two atoms of that metal, drawn at random from the perfect cell, and the difference is added to the initial-state shift. A defect's cell is aligned with the perfect one on the levels of the half of the atoms that lie furthest from the defect. The atoms described are any hydroxyl's O, the nearest metal to any H on metal and, where electrons are trapped, the nearby metal or pair of metals whose spheres gain most s electrons in r²SCAN. Beside an H, those must also match the metals that hold the electrons in our DFT code. If that leaves no O or no metal, the most changed one is added, which is that within 4 Å whose 1s level the defect moves most, up or down. In, Ga and Zn count as bonded to O within 2.65, 2.35 and 2.5 Å, and to H within 2.45, 2.2 and 2.25, and H to O within 1.3.", "film's_making": "The film is modelled by 7 cubic, periodic and stoichiometric cells of 162 atoms, with no surface and no hydrogen of their own. A learned potential cooled each from a melt, at 10 K/ps from 1,900 to 700 K, at no pressure. 1 more of this film's cells was dropped for beginning to crystallise. r²SCAN relaxed the cells to zero pressure, though a cube keeps a shear stress of about 1 GPa, and aged them: it put a vacancy (neutral, and +2) or a proton at each O, or a hydride beside each metal atom, relaxed, undid that and relaxed again, and kept any form that was over 0.04 eV lower with no O–O or metal–metal bond. A wider search can still find lower ones. A sputtered or ALD film isn't made so, and its structure may differ.", "known_errors": "An initial-state shift can have the wrong sign beside a defect: in our first 450 or so defects, r²SCAN's hole added 0.4 to 1.0 eV at a hydroxyl, and took 0.3 to 1.0 eV from a metal with trapped electrons, 0.2 ± 0.1 from a hydride's metal and 0.1 ± 0.2 from an O beside a vacancy. Beside a charged defect that was alone, with no free carriers, the shifts would be roughly 0.2 eV higher for each positive charge and lower for each negative one, which can be 100% of them, and that isn't added. The few drawn atoms leave the zero of the shifts with a hole unsure by about 0.04 eV, or 8% of a shift of 0.5 eV. In five defects' cells, a cutoff of 600 eV or four k-points moved r²SCAN's shifts by at most 0.01 eV, or 2% of their mean size. Between gases, such shifts were within about 5% of those of PySCF with all electrons, though each metal had only two or three gases. No larger cell was tried, and no second code has repeated a film.", "lab_check": "Against hydroxyls' measured O 1s shifts in eight crystalline hydroxides and oxyhydroxides, r²SCAN's were 14% (0.16 eV) off on average, mostly too small, which passes our bar of 25%. LAK's and HSE06's were 12% off. In amorphous InGaZnO₄, ZnGa₂O₄ and ZnAl₂O₄, seven separations of O 1s from a metal's line, less the same in that metal's own oxide, were 92% (0.23 eV) off in r²SCAN, which misses that bar, though the sources themselves scatter by 0.1 to 0.3 eV. The shifts of metal–metal bonds in GaSe and InSe had the right sign and were 33% too small, but are too few for a test. No shift at a vacancy or a hydride was checked.", "series": "XPS shifts: added H atoms in amorphous In–Ga–Zn oxide (In:Ga:Zn = 5:1:6)", "cell": {"name": "cell 6, site 130", "atoms_with_no_defect": "In30 Ga6 Zn36 O90", "side_Å": 12.75, "film's_density_g/cm³": 6.14}, "charge": "+1", "hydrogen_is": "a hydroxyl", "atoms_within_4_Å_of_the_defect_or_described_below,_by_their_numbers_in_this_cell,_xyz_in_Å": "H 162: 0.00 0.00 0.00; O 118: 0.51 -0.39 -0.73; O 130: -2.36 -0.39 -0.45; O 107: 2.03 0.24 1.41; In 15: -1.12 -1.64 -1.63; O 138: -1.28 1.56 1.59; In 14: 2.45 0.75 -0.66; Zn 39: 0.05 0.97 -2.48; O 78: -0.77 2.26 -1.22; Zn 68: -2.24 1.49 -0.14; In 27: 0.50 1.39 2.65; In 24: 1.65 -1.91 1.75; Zn 61: -1.86 -2.17 1.41; O 137: -0.21 -1.96 2.57; Zn 49: -0.06 3.24 0.34; O 147: -1.18 -3.15 -0.18; O 160: -0.63 -0.64 -3.37; O 154: 1.92 1.30 -2.68; O 119: 1.35 3.03 1.70; O 136: 2.24 -3.05 0.19", "atoms": [{"line": "O 1s of atom 118", "is": "a hydroxyl's O", "neighbours_(and_how_many_O_each_metal_has)": "In at 2.24 Å (6 O), In at 2.25 Å (5 O), Zn at 2.27 Å (5 O); H at 0.970 Å", "from_the_defect_Å": 0.97, "in_the_perfect_film": "In at 2.11 Å (5 O), In at 2.17 Å (5 O), In at 2.20 Å (5 O)", "moved_from_there_Å": 0.95, "initial-state_shift_in_r²SCAN_eV": 0.59, "of_which_the_change_from_the_perfect_film_eV": 0.93, "shift_with_the_hole_eV": {"r²SCAN": 1.3, "LAK": 1.48, "HSE06": 1.32}}, {"line": "Zn 2p of atom 39", "is": "the most changed metal within 4 Å", "neighbours": "O at 1.91, 1.96, 1.98, 2.10 and 2.27 Å; nearest metal Zn at 2.83 Å", "from_the_defect_Å": 2.67, "in_the_perfect_film": "O at 1.88, 1.94, 1.96 and 2.02 Å; nearest metal Zn at 2.80 Å", "moved_from_there_Å": 0.22, "initial-state_shift_in_r²SCAN_eV": -0.54, "of_which_the_change_from_the_perfect_film_eV": -0.5, "shift_with_the_hole_eV": {"r²SCAN": -0.46, "LAK": -0.48, "HSE06": -0.49}}], "other_atoms_within_4_Å": {"columns": "the atom (and its neighbours), its distance from the defect in Å, its initial-state shift in r²SCAN, and the change in that from the perfect film, in eV", "rows": ["O 130 (InZn2) 2.44 -0.50 -0.28", "O 107 (In4) 2.49 0.12 0.07", "In 15 (6 O, was 5 O) 2.56 -0.14 -0.03", "O 138 (In2Zn2) 2.57 -0.35 -0.15", "In 14 (5 O) 2.64 0.05 0.18", "O 78 (InZn3) 2.68 -0.07 -0.20", "Zn 68 (4 O) 2.69 -0.36 -0.14", "In 27 (5 O) 3.03 0.47 -0.15", "In 24 (5 O) 3.07 -0.15 0.21", "Zn 61 (5 O) 3.19 -0.03 -0.12", "O 137 (In3Zn) 3.24 0.02 0.07", "Zn 49 (5 O) 3.26 -0.09 -0.07", "O 147 (In2Zn, was In3Zn) 3.37 -0.10 -0.18", "O 160 (In2Zn2) 3.49 -0.18 -0.22", "O 154 (InZn2) 3.54 -0.56 -0.24", "O 119 (InZn2, was In2Zn2) 3.73 -0.29 -0.02", "O 136 (In3, was In4) 3.79 -0.10 0.03"]}, "initial-state_shifts_in_r²SCAN_of_the_cell's_89_O_other_than_a_hydroxyl's": {"mean_change_from_the_perfect_film_of_the_10_within_4_Å_eV": -0.11, "greatest_eV": {"here": 0.84, "at_the_same_sites_in_the_perfect_film": 0.93}, "number_over_+0.8_eV": {"here": 1, "at_the_same_sites_in_the_perfect_film": 1}}, "rough_addition_to_the_shifts_beside_the_defect_if_it_were_alone,_with_no_background_or_free_carriers,_as_a_point_charge_in_the_film's_calculated_static_permittivity_eV": 0.19, "mean_seconds_for_one_hole_on_16_vCPUs,_with_the_last_two_starting_from_r²SCAN's_orbitals": {"the start in PBEsol": 185, "r²SCAN": 307, "LAK": 330, "HSE06": 2140}, "run_times": ["r²SCAN ground state, with core levels and field gradients, in VASP, 2 runs (162 to 163 atoms): 634 to 850 s each on 16 vCPUs (AMD EPYC, Intel Xeon).", "single points with a core hole in r²SCAN, then LAK, then HSE06, in VASP, 2 runs (163 atoms): 2,657 to 3,269 s each on 16 vCPUs (AMD EPYC, Intel Xeon).", "LAK ground state, with core levels and field gradients, in VASP (163 atoms): 858 s on 16 vCPUs (AMD EPYC).", "HSE06 ground state, with core levels and field gradients, in VASP (163 atoms): 2,488 s on 16 vCPUs (AMD EPYC)."]}